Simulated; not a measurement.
{"formula": "VMn3Ir12", "space_group": "P4/mmm", "property": "electric field gradients and quadrupole couplings", "method": {"name": "r²SCAN", "program": "dft", "known_error": "These runs use the DFT code's usual PAW data, as the ground state did."}, "notes": ["The gradients are for atoms at rest. Vzz is the tensor's principal value of largest size. A coupling is the size of eQVzz/h, for the isotope's tabulated quadrupole moment Q (Stone, IAEA, INDC(NDS)-0833, 2021). A site's number counts its element's sites in the structure's order.", "Spin–orbit coupling is left out, which can move the gradients at and beside Ir. In our tests it moved some heavy elements' by next to nothing, and Bi's in Bi₂Se₃ by over half.", "The gradients are those of the magnetic state, whose order, uneven filling of the orbitals or slight distortion can give a site a gradient or an asymmetry that the structure's symmetry forbids. Where it makes a site's atoms differ, the largest is given. An NQR line leaves out the hyperfine field of that order, which would split it.", "The remaining notes are on the crystal's structure and ground state.", "r²SCAN can give a metal moments that are too large, or that the real one lacks, and can choose the wrong order."], "caution": "Some of these results are doubtful; see the notes after them.", "values": {"sites": {"V": {"Vzz_1e21_V_per_m2": -0.15, "asymmetry": 0.0, "isotope": "51V", "quadrupole_coupling_size_MHz": 0.189, "highest_NQR_line_MHz": 0.04}, "Mn1": {"Vzz_1e21_V_per_m2": -1.43, "asymmetry": 0.0, "isotope": "55Mn", "quadrupole_coupling_size_MHz": 11.4, "highest_NQR_line_MHz": 3.42}, "Mn2": {"Vzz_1e21_V_per_m2": -1.02, "asymmetry": 0.0, "isotope": "55Mn", "quadrupole_coupling_size_MHz": 8.12, "highest_NQR_line_MHz": 2.44}, "Ir1": {"Vzz_1e21_V_per_m2": -6.02, "asymmetry": 0.0, "Vzz_axis": "along c", "isotope": "191Ir", "quadrupole_coupling_size_MHz": 119, "highest_NQR_line_MHz": 59.4}, "Ir2": {"Vzz_1e21_V_per_m2": -5.89, "asymmetry": 0.0, "Vzz_axis": "along c", "isotope": "191Ir", "quadrupole_coupling_size_MHz": 116, "highest_NQR_line_MHz": 58.1}, "Ir3": {"Vzz_1e21_V_per_m2": -4.97, "asymmetry": 0.0, "Vzz_axis": "along c", "isotope": "191Ir", "quadrupole_coupling_size_MHz": 98.0, "highest_NQR_line_MHz": 49.0}, "Ir4": {"Vzz_1e21_V_per_m2": -4.33, "asymmetry": 0.23, "Vzz_axis": "at right angles to c", "isotope": "191Ir", "quadrupole_coupling_size_MHz": 85.4, "highest_NQR_line_MHz": 43.1}, "Ir5": {"Vzz_1e21_V_per_m2": -3.27, "asymmetry": 0.01, "Vzz_axis": "at right angles to c", "isotope": "191Ir", "quadrupole_coupling_size_MHz": 64.5, "highest_NQR_line_MHz": 32.2}}}, "structure": {"cell": {"a": 3.813, "c": 15.312}, "sites": [["V", "1a", 0, 0, 0], ["Mn", "1b", 0, 0, 0.5], ["Mn", "2g", 0, 0, 0.25], ["Ir", "1c", 0.5, 0.5, 0], ["Ir", "1d", 0.5, 0.5, 0.5], ["Ir", "2h", 0.5, 0.5, 0.2492], ["Ir", "4i", 0, 0.5, 0.1221], ["Ir", "4i", 0, 0.5, 0.3748]], "relaxed_in": "r²SCAN", "starting_structure": "a calculated one from the Alexandria database"}, "ground_state": {"method": "r²SCAN", "program": "dft", "energy_above_hull_meV_per_atom": 17, "magnetic_order": "ferrimagnetic", "kind_of_order_is_decided_in_this_method": false}, "notes_on_the_results": {"notes": ["At Ir4, a coarser mesh of k-points changes the gradient by 6%.", "At Ir5, a coarser mesh of k-points changes the gradient by 7%.", "By Löwdin's projections in the DFT code, Ir1's d orbitals hold 7.87 electrons, and dxy + dx²−y² − (dxz + dyz)/2 − dz² is +0.04, with z along the axis of Vzz; Ir2's d orbitals hold 7.95 electrons, and dxy + dx²−y² − (dxz + dyz)/2 − dz² is +0.09, with z along the axis of Vzz; Ir3's d orbitals hold 7.96 electrons, and dxy + dx²−y² − (dxz + dyz)/2 − dz² is +0.10, with z along the axis of Vzz. These counts move charge from anions to cations, so they compare only between sites with like neighbours, and to about 0.03 electron. A positive imbalance makes Vzz more positive, but uneven p orbitals, which aren't counted, often outweigh it.", "The gradient at Ir1, Ir2, Ir3, Ir4 and Ir5 is less sure than the known error says.", "At V, Mn1 and Mn2, a coarser mesh of k-points may change the gradient by up to a quarter, or by 0.04 × 10²¹ V/m² where it is small.", "The remaining notes are on the crystal's structure and ground state.", "The magnetic order is undecided, since the lowest states are too close to rank with confidence."]}, "run_times": {"this_property": ["r²SCAN single point with electric field gradients (16 atoms, 864 k-points, spin-polarised): 3.1 min on 16 vCPUs (Intel Xeon).", "r²SCAN single point with electric field gradients on a coarser k-mesh as a check (16 atoms, 392 k-points, spin-polarised): 3.4 min on 4 vCPUs (Intel Xeon).", "r²SCAN single point (16 atoms, 1,296 k-points, spin-polarised): 81 s on 16 vCPUs (AMD EPYC).", "Together these used 85 vCPU-minutes."]}}